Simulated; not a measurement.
{"formula": "AgNi2F6", "space_group": "P4_2/mnm", "property": "electronic permittivity and Born charges", "method": {"name": "HSE06 perturbation theory, with the ions held, on the structure from r²SCAN+U (U = 2.4 eV on Ni), in its magnetic order", "program": "dft", "known_error": "In our tests of HSE06 on 15 magnetic insulators, beside four in which it gave no value or didn't finish, the electronic permittivity was typically 6% from the measured one, and no crystal's mean error was much over 10%, except in two compounds of Eu, whose values were 20 and 51% too high, but no tested crystal had a moment on a 4d or 5d metal."}, "notes": ["The indices and the reflectance, at normal incidence, hold well below the gap and above the vibrations, and the polarisability is by Clausius and Mossotti's relation. A single permittivity is a mean over directions, and the single index and the reflectance follow from the mean electronic permittivity. The principal indices are listed lowest first, and the birefringence is their spread.", "Tensors have x along a and y in the plane of a and b, and a Born tensor is that of the atom at its site's listed position, with a row for each direction of the field. An element's sites are numbered in the structure's order.", "The remaining notes are on the crystal's structure and ground state.", "r²SCAN+U can choose the wrong magnetic order, or give one to a crystal that really has none."], "caution": "Some of these results are doubtful; see the notes after them.", "structure": {"cell": {"a": 4.727, "c": 9.803}, "sites": [["Ag", "2a", 0, 0, 0], ["Ni", "4e", 0, 0, 0.3311], ["F", "4f", 0.3137, 0.3137, 0], ["F", "8j", 0.2942, 0.2942, 0.3168]], "relaxed_in": "r²SCAN+U (U = 2.4 eV on Ni)", "starting_structure": "a calculated one from the Alexandria database"}, "values": {"electronic_permittivity": 2.94, "refractive_index": 1.71, "principal_refractive_indices": [1.71, 1.717, 1.717], "birefringence": 0.007, "reflectance_below_the_gap": 0.069, "electronic_polarisability_Å3_per_formula_unit": 10.3, "electronic_permittivity_tensor": [[2.95, 0, 0], [0, 2.95, 0], [0, 0, 2.92]], "born_charges_e": [{"site": "Ag", "mean": 2.4, "tensor": [[2.46, 0.5, 0], [0.5, 2.46, 0], [0, 0, 2.29]]}, {"site": "Ni", "mean": 2.24, "tensor": [[2.23, 0.13, 0], [0.13, 2.23, 0], [0, 0, 2.27]]}, {"site": "F1", "mean": -1.19, "tensor": [[-1.26, -0.72, 0], [-0.72, -1.26, 0], [0, 0, -1.04]]}, {"site": "F2", "mean": -1.13, "tensor": [[-1.1, -0.5, 0.02], [-0.5, -1.1, 0.02], [0.01, 0.01, -1.18]]}]}, "ground_state": {"method": "r²SCAN+U", "program": "dft", "energy_above_hull_meV_per_atom": 43, "magnetic_order": "antiferromagnetic"}, "notes_on_the_results": {"notes": ["Where the gap without exact exchange is narrow or closed, as it is here, HSE06's electronic permittivity can be far off.", "The structure's stability wasn't tested in HSE06. In r²SCAN+U a vibration at Γ is imaginary, at 41i cm⁻¹.", "The remaining notes are on the crystal's structure and ground state.", "The crystal has moments on Ag, which has no U, and in our tests on such compounds the gap in r²SCAN+U was typically a third of HSE06's."]}, "run_times": {"this_property": ["HSE06 single point (18 atoms, 75 k-points, spin-polarised): 5.0 min on 16 vCPUs (Intel Xeon).", "HSE06 DFPT permittivity and Born charges with their ground state (18 atoms, 75 k-points, further k-points of its own for the field's response, spin-polarised): 17 min on 32 vCPUs (Intel Xeon).", "Together these used 10 vCPU-hours."]}}